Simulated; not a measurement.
{"formula": "MgHf2ZrIr4", "space_group": "R-3m", "property": "magnetic moments under pressure", "method": {"name": "r²SCAN, from cells of slightly less and more volume with the shape and atoms relaxed, at 0 K", "program": "dft", "known_error": "In our tests of r²SCAN on three strongly magnetic metals, the net moment's fall with pressure was within 12% of the measured one in two of them, but three times too small in YFe₂, and in 29 crystals whose d ln m/d ln V was 1 or more, another meta-GGA found no magnetic order in half, and typically differed by a factor of two in the rest."}, "notes": ["The values leave out spin–orbit coupling.", "The remaining notes are on the crystal's structure and ground state.", "The magnetic orders were compared without spin–orbit coupling, which is strong on Ir, and can change which is lowest."], "caution": "Some of these results are doubtful; see the notes after them.", "structure": {"cell": {"a": 4.587, "c": 22.472}, "sites": [["Mg", "3a", 0, 0, 0], ["Hf", "6c", 0, 0, 0.2549], ["Zr", "3b", 0, 0, 0.5], ["Ir", "6c", 0, 0, 0.1277], ["Ir", "6c", 0, 0, 0.3779]], "relaxed_in": "r²SCAN", "starting_structure": "a calculated one from the Alexandria database"}, "values": {"log_moment_slope_with_log_volume": 4.08, "hydrostatic_bulk_modulus_GPa": 195}, "ground_state": {"method": "r²SCAN", "program": "dft", "energy_above_hull_meV_per_atom": 81, "magnetic_order": "ferromagnetic"}, "notes_on_the_results": {"notes": ["With 2% less and more volume (steps of 0.02 in ln V), and the shape and atoms relaxed, in the same magnetic order, the pressure changes by +4.04 and −3.77 GPa, which is a bulk modulus of 195 GPa. Each 1% of volume changes a by 0.33% and c by 0.34%.", "The integral of the spin density's size, which is 0.21 μB per atom, changes by −8.29% when squeezed and by +8.01% when stretched, so d ln m/d ln V is 4.08. The net moment changes by −0.092 and +0.085 μB per formula unit.", "In this method a strain lowers the structure's energy, so it is mechanically unstable, and these results are for it with its symmetry kept.", "The remaining notes are on the crystal's structure and ground state.", "DFT often gives a metal weak moments that the real one lacks, so this one's may not be real."]}, "run_times": {"this_property": ["r²SCAN relaxation in a fixed cell, 5 runs (8 atoms, 864 k-points, spin-polarised): from 30 s (2 steps) to 81 s (3 steps) on 16 vCPUs (Intel Xeon), summing to 4.3 min."]}}